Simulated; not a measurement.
{"material": "amorphous Co₇₇Ta₁₆B₇", "nominal_atomic_percent": {"B": 7.0, "Co": 77.0, "Ta": 16.0}, "how_its_cells_were_made": "The learned potential PET-OMat-S 1.0 cooled 4 melts of about 100 atoms (starting temperature 3800 to 4200 K) at 110 to 120 K/ps, with its pressure corrected to DFT's, to 45% of their starting temperature, and then to 300 K in a few ps. VASP, in r²SCAN at one k-point, with collinear spin from a ferromagnetic start, then relaxed each glass's atoms and volume at 0 K. So fast a quench leaves more disorder than a real glass has, and the composition may really crystallise or unmix.", "cell": "Number 2 of 4. One cell's values scatter about the glass's.", "atoms_in_the_cell": {"B": 7, "Co": 77, "Ta": 16}, "structure": {"method": "A learned potential's quench, relaxed in r²SCAN by VASP.", "cubic_cell_side_angstrom": 10.48, "positions_angstrom": {"B": [[4.33, 6.33, 8.11], [10.29, 3.86, 3.65], [2.25, 2.38, 8.24], [0.42, 10.21, 10.08], [4.38, 2.85, 5.91], [3.25, 2.61, 0.97], [1.52, 7.57, 7.02]], "Co": [[0.33, 5.09, 10.1], [5.4, 5.17, 6.62], [0.69, 1.15, 2.11], [10.27, 3.69, 5.67], [9.49, 5.72, 4.43], [9.24, 10.15, 3.15], [3.85, 9.85, 3.12], [0.64, 7.49, 0.29], [4.28, 5.82, 4.56], [9.56, 2.65, 2.12], [7.59, 2.22, 5.24], [7.17, 0.55, 7.16], [1.29, 4.17, 8.03], [4.43, 9.61, 5.51], [5.0, 3.47, 0.06], [5.72, 1.4, 9.08], [6.54, 10.08, 2.18], [8.15, 8.95, 7.94], [9.68, 1.59, 4.41], [9.0, 1.92, 6.95], [3.34, 8.4, 7.77], [6.96, 8.63, 5.95], [8.3, 5.28, 9.11], [7.96, 6.4, 2.65], [6.3, 7.32, 1.21], [1.98, 8.19, 2.39], [10.08, 5.08, 2.05], [2.91, 8.0, 10.37], [4.96, 7.42, 6.31], [5.47, 3.08, 2.43], [1.85, 5.89, 1.35], [9.31, 8.98, 9.97], [8.88, 7.15, 6.16], [9.08, 0.58, 0.86], [1.17, 8.63, 8.79], [5.98, 5.4, 9.04], [10.3, 7.35, 2.71], [1.35, 3.5, 1.81], [4.61, 8.85, 1.14], [8.52, 8.13, 4.07], [8.36, 8.54, 1.59], [2.5, 4.05, 10.19], [6.06, 2.66, 6.9], [3.54, 4.37, 2.06], [2.45, 3.42, 6.17], [6.94, 4.89, 0.77], [1.74, 9.58, 6.45], [7.09, 3.31, 8.86], [0.54, 5.77, 6.43], [3.44, 1.82, 9.7], [3.83, 6.95, 2.5], [2.14, 6.27, 8.85], [9.63, 3.55, 8.32], [10.07, 10.42, 8.19], [6.96, 6.82, 7.47], [7.47, 7.41, 9.65], [7.68, 1.49, 2.96], [5.62, 9.45, 7.66], [4.85, 0.97, 1.1], [9.0, 6.46, 0.56], [0.18, 9.4, 1.48], [1.33, 2.55, 4.04], [3.02, 1.14, 5.04], [0.61, 7.71, 5.04], [8.42, 1.28, 9.19], [9.04, 3.68, 0.18], [3.1, 1.71, 2.71], [3.63, 3.52, 4.16], [2.92, 6.02, 6.59], [5.21, 7.79, 9.27], [5.71, 5.46, 2.73], [7.38, 10.38, 4.64], [4.17, 9.98, 9.5], [1.89, 0.36, 8.68], [3.01, 7.93, 4.71], [5.87, 3.9, 4.81], [6.92, 6.23, 4.89]], "Ta": [[7.85, 3.99, 3.36], [5.81, 8.17, 3.69], [8.01, 4.61, 6.55], [3.92, 0.92, 7.3], [1.64, 5.37, 3.96], [0.91, 1.51, 6.53], [2.46, 10.46, 0.83], [6.72, 9.82, 10.15], [9.93, 6.94, 8.39], [7.09, 2.19, 0.73], [9.54, 9.71, 5.9], [4.06, 3.9, 8.19], [5.34, 1.29, 4.15], [4.26, 5.91, 0.17], [1.34, 10.12, 3.96], [0.64, 2.15, 10.02]]}}, "density": {"method": "The volume that VASP's r²SCAN gave after the learned potential's quench.", "known_error": "Against 31 measured amorphous metals it was 3% high on average, and its root-mean-square error in a change was 9%.", "g_per_cm3": 10.8}}